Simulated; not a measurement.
{"formula": "CaRhRuO6", "space_group": "P-31c", "property": "lattice thermal conductivity", "of": {"temperature_K": 600}, "method": {"name": "the phonons' Boltzmann equation with three-phonon, four-phonon and isotope scattering but none by spins, and wave-like tunnelling between branches, on forces from r²SCAN", "program": "The DFT code, phono3py 4.13 and FourPhonon 1.3, with our own scripts for the force constants", "known_error": "Our test against measurement left out runs that failed such a check."}, "notes": ["The crystal is taken as perfectly ordered, and any mixing of its elements on one kind of site, as in a solid solution, would usually lower the conductivity, and greatly if their masses differ widely.", "The forces are those of the antiferromagnetic state that was calculated, at 0 K. Heat that the spins carry is left out, and so is their scattering of phonons. That scattering would lower the lattice's part, above all where the spins are disordered. In our test at 300 K, MnF₂, MnO and MnTe, and NiO and Fe₂O₃ with a U, came out at 0.7 to 1.4 times their measured conductivities, but Cr₂O₃ at 3.4 times.", "Wavevectors q are in the reciprocal axes of the conventional cell.", "The remaining notes are on the crystal's structure and ground state.", "The ground state leaves out spin–orbit coupling, which is strong on Rh and Ru, and can change or remove the moments, and with them the order and any gap.", "r²SCAN can choose the wrong magnetic order, or give one to a crystal that really has none."], "caution": "Some of these results are doubtful; see the notes after them.", "structure": {"cell": {"a": 5.18, "c": 9.759}, "sites": [["Ca", "2b", 0, 0, 0], ["Rh", "2c", "1/3", "2/3", 0.25], ["Ru", "2d", "2/3", "1/3", 0.25], ["O", "12i", 0.0046, 0.3782, 0.6425]], "relaxed_in": "r²SCAN", "starting_structure": "a calculated one from the Alexandria database"}, "values": {"conductivity_W_per_m_K": null}, "ground_state": {"method": "r²SCAN", "program": "dft", "energy_above_hull_meV_per_atom": 55, "magnetic_order": "antiferromagnetic", "kind_of_order_is_decided_in_this_method": false}, "notes_on_the_results": {"notes": ["The conductivity isn't settled, since the fitted force constants miss the harmonic forces by 5.6%, where the limit is 5%. That is a failure of the fit, which in a magnet or a metal can come of the electrons changing their state as the atoms move.", "The solution itself came to 2.47 W/(m K), as a mean over directions. That and the figures below may be far off, and count as no values. The force constants were fitted to the forces in 78 randomly displaced supercells, without the long-range forces of Born charges, for which the crystal's gap in r²SCAN is too narrow.", "By direction, the solution came to 3.01 W/(m K) in the plane of a and b, and 1.40 along c.", "The heat capacity is 3.06 MJ/(m³ K). In displacements as large as classical thermal motion's, the cubic forces are 26% of the harmonic ones. The strongest bonds set that figure, which says little of a loosely held atom. Over all the modes, most of which carry little heat, the phonons' widths are on average 5.0% of their frequencies. Four-phonon collisions make 10% of the scattering of those that carry the heat.", "Half of the heat is carried by phonons below 72 cm⁻¹, and nine tenths below 180, in a spectrum that reaches 640 and whose widest gap runs from 358 to 427. Half is carried by free paths of over 6.1 nm, in modes that hold 1.7% of the heat capacity. Half is carried by phonons that are faster than 2.6 km/s, and half by those that live longer than 2.3 ps. These medians follow whichever modes still carry the heat, so more scattering can raise them. Those figures are of the mean over directions. In the worst one, half of the heat is carried by modes that hold 0.51% of the heat capacity, and the carriers' velocities have a median component that way of 1.8 km/s, and their lifetimes a median of 3.8 ps. In the best, those are 1.1%, 2.1 km/s and 2.1 ps.", "By frequency, in steps of 50 cm⁻¹ from zero, the shares of the heat are 23, 43, 19, 8, 2 and 2%, with 4% above 300. By branch, counted from the lowest at each wavevector, the first 6 carry 18, 17, 20, 5, 10 and 11%, and the other 48 together 19%.", "These are the 8 modes with the largest shares of the heat on this mesh of 405 wavevectors, each with its number of equivalent wavevectors, its frequency, speed and lifetime, and their joint share: branch 3 at q = (1/9, 0, 0), ×6, 56 cm⁻¹, 6.6 km/s, 6.9 ps, 7.9%; branch 3 at q = (1/9, 0, 1/5), ×12, 62 cm⁻¹, 5.8 km/s, 3.5 ps, 5.1%; branch 1 at q = (1/9, 0, 1/5), ×12, 29 cm⁻¹, 2.7 km/s, 13 ps, 3.9%; branch 2 at q = (1/9, 0, 1/5), ×12, 31 cm⁻¹, 3.0 km/s, 7.8 ps, 3.0%; branch 2 at q = (1/9, 0, 0), ×6, 27 cm⁻¹, 3.3 km/s, 8.7 ps, 2.5%; branch 3 at q = (0, 0, 1/5), ×2, 31 cm⁻¹, 4.3 km/s, 17 ps, 2.4%; branch 1 at q = (1/9, 0, 0), ×6, 22 cm⁻¹, 2.4 km/s, 14 ps, 2.1%; branch 6 at q = (2/9, 0, 1/5), ×12, 109 cm⁻¹, 5.3 km/s, 1.4 ps, 1.3%. The modes nearest Γ also stand for the longer waves that the mesh misses, so their shares, and those of the lowest frequencies, depend on the mesh.", "It would be 9% higher without four-phonon scattering, the same with one isotope of each element, and the same by relaxation times. Tunnelling between modes gives 21% of it, or 0.51 W/(m K), which is left out of the shares of the heat above. Our own correction for the longest sound waves, which phono3py's mesh samples poorly, gives 9% of the conductivity. In grains of 100 nm, whose walls scatter every phonon, it is 2.23 W/(m K), or 90% as much. That includes 0.51 W/(m K) of tunnelling, which was calculated again with the walls' scattering added to the modes' widths. Of the heat in those grains, tunnelling aside, half is carried below 78 cm⁻¹ and nine tenths below 186, and the lowest three branches carry 49%. With tunnelling, the conductivity within such a grain is 2.72 W/(m K) along a, 2.72 along b and 1.23 along c. Tunnelling isn't calculated again for the mean values without four-phonon scattering and with one isotope of each element, but is held at 0.51 W/(m K).", "By the fitted force constants, the lowest optical mode at Γ is 70 cm⁻¹, moving the atoms mostly perpendicular to c, with 35% of its kinetic energy on Rh, 35% on Ru and 30% on O; and the lowest mode of the waves that double the cell, at A, is 45 cm⁻¹, moving the atoms mostly perpendicular to c, with 32% of its kinetic energy on Rh, 31% on Ru and 29% on O. A mode can be low because its atoms are heavy, so these shares needn't show which atom is held most loosely.", "At 600 K its phonons are strongly damped. Heat then also shifts their frequencies, which is left out, and can change the value by a third or more.", "A separate calculation of its harmonic spectrum, by frozen waves, found no imaginary mode at its own wavevectors.", "The remaining notes are on the crystal's structure and ground state.", "The magnetic order is undecided, since the lowest states are too close to rank with confidence.", "Without a U, the gap in r²SCAN of a compound with moments on an open d shell can be several times too narrow."]}, "run_times": {"this_property": ["Drawing of randomly displaced supercells: 2 s on 4 vCPUs (Intel Xeon).", "r²SCAN single point, 82 runs (spin-polarised): from 67 s (54 atoms, 30 k-points) to 8.2 min (90 atoms, 30 k-points) on 16 vCPUs, summing to 4.4 h.", "phono3py and FourPhonon, phonon Boltzmann transport with three-phonon scattering and randomly sampled four-phonon processes, after a fit of force constants to given forces (18 atoms, 405 three-phonon q-points): 4.1 min on 16 vCPUs (AMD EPYC).", "Together these used 71 vCPU-hours."]}}